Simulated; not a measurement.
{"formula": "CrTaO4", "space_group": "Cmmm", "property": "magnetocrystalline anisotropy and orbital moments", "method": {"name": "r²SCAN with spin–orbit coupling, in the projected form, by second variation", "program": "dft", "known_error": "On insulators with first-row d³ or high-spin d⁵ ions in our tests, it missed the measured anisotropy by up to 0.35 meV per magnetic atom. On eight of those in the DFT code, second variation missed by up to 0.13 meV, which was half of that crystal's measured value, and gave the wrong sign for one with a tiny anisotropy. r²SCAN has no unique form for spins that can tilt. On 60 random magnets with small cells, in the DFT code but with older PAW data and coarser k-meshes, the spin–orbit part in its multicollinear form, which we trust less, differed from the projected form's by a median of 21%, and had the other sign for 6. In the projected form, second variation came within 10% of self-consistent runs for 56 of the 58 of those that had both."}, "notes": ["Spin–orbit coupling is added to the collinear state by second variation. In r²SCAN the spin moments within atomic spheres are Cr ±2.43 μB. This calculation leaves out the U, so its moments and gap differ from the ground state's. Without spin–orbit coupling, and on a rough k-mesh, the gap is about 1.2 eV.", "With so heavy an element, second variation can be a third off a self-consistent result.", "The anisotropy is for 0 K, and includes the dipolar energy. We haven't tested the orbital moments against measurements.", "The remaining notes are on the crystal's structure and ground state.", "In our tests on oxides, the gap in r²SCAN with a U missed measured ones by 0.5 eV on average, and was about as often too wide as too narrow.", "r²SCAN+U can choose the wrong magnetic order, or give one to a crystal that really has none."], "caution": "The crystal's structure or ground state is in some doubt; see the notes after the results.", "values": {"anisotropy_constant_MJ_per_m3": 0.16, "anisotropy_energy_meV_per_magnetic_atom": 0.063, "easy_axis": "c", "hard_axis": "[4 −1 0]", "direction_is_clear_of_the_known_error": false, "orbital_moments_μB": {"spins along c": {"Cr": -0.031}, "spins along [140]": {"Cr": -0.031}}}, "structure": {"cell": {"a": 6.471, "b": 6.583, "c": 3.06}, "sites": [["Cr", "2a", 0, 0, 0], ["Ta", "2c", 0.5, 0, 0.5], ["O", "4h", 0.1968, 0, 0.5], ["O", "4i", 0, 0.3051, 0]], "relaxed_in": "r²SCAN+U (U = 1 eV on Cr)", "starting_structure": "a calculated one from the Alexandria database"}, "ground_state": {"method": "r²SCAN+U", "program": "dft", "energy_above_hull_meV_per_atom": 24, "magnetic_order": "antiferromagnetic"}, "notes_on_the_results": {"notes": ["In the calculated order, spins are parallel out to 3.06 Å, and opposed in half of the Cr–Cr pairs at 4.62 Å and in half at 5.54 Å. The real crystal's pattern can be another.", "The easiest direction comes out as c. Spins along [140] cost 0.063 meV per magnetic atom more, and along [4 −1 0], the hardest, 0.151. The barrier between the first two is K = 0.155 MJ/m³, to within about 0.003 from the k-points and their smearing. In our tests on insulators semilocal functionals have missed by as much as this K, so which direction is easiest is in some doubt. The order has less symmetry than the crystal, and this is for the domain whose spins are reversed by the shortest step along [1 −1 0] and kept by that along [110].", "In meV per magnetic atom, the energy along [140] less that along c is made of +0.018 from spin–orbit coupling in second variation and +0.045 from the dipolar fields between the atoms (without a sample's shape). Half the change in each element's spin–orbit energy is Cr −0.003, Ta +0.026, O −0.003. That splits what two elements cause together equally between them, and would add up to the first part if second order were exact.", "Orbital moments are means over a site's atoms, projected on orthogonalised (Löwdin) atomic orbitals, in second variation, and positive where parallel to the atom's spin.", "The dipolar part is summed over the spin density of the run without spin–orbit coupling. It leaves out each atom's field on itself, taking an atom to be all the points that lie nearest to it. With touching spheres as the atoms, it would be +0.042 meV per magnetic atom, in place of +0.045.", "In its projected form, r²SCAN sees the spin density only along the direction that is being tested, so a tilt of the spins away from that direction has no exchange field.", "The finest k-mesh has 576 points, with a smearing of 0.05 eV. The directions are compared by their free energies at that smearing. The PAW data and the cutoff, of 594 eV, are the defaults of the DFT code.", "The remaining notes are on the crystal's structure and ground state.", "The crystal lies 24 meV per atom above another structure of this formula, one from the Materials Project in space group I4_1md."]}, "run_times": {"this_property": ["r²SCAN single point (12 atoms, 72 k-points, spin-polarised): 21 s on 4 vCPUs (Intel Xeon).", "NumPy and SciPy, dipolar sum over the spin density: 8 s on 4 vCPUs (Intel Xeon).", "r²SCAN single point with force-theorem magnetic anisotropy, continued from the converged state (12 atoms, 72 k-points, 576-point k-mesh for the non-self-consistent bands, spin-polarised): 2.6 min on 4 vCPUs (Intel Xeon).", "Together these used 12 vCPU-minutes."]}}